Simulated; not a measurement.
{"formula": "Ca2Au3Sb", "space_group": "Fmmm", "property": "Mössbauer parameters", "of": {"nucleus": "197Au"}, "method": {"name": "r²SCAN", "program": "dft", "known_error": "Those of linear gold(I) were 11 to 38% too small, and those of square-planar gold(III) up to 1.9 mm/s off, most of all where the measured one is near zero."}, "notes": ["Spin–orbit coupling is left out, which can move the gradients at and beside Au and Sb. In our tests it moved some heavy elements' by next to nothing, and Bi's in Bi₂Se₃ by over half.", "The line was fitted to shifts from −1.47 to +2.45 mm/s, so one outside that range may be further off."], "structure": {"cell": {"a": 7.612, "b": 9.443, "c": 16.135}, "sites": [["Ca", "8f", 0.25, 0.25, 0.25], ["Ca", "8g", 0.2332, 0, 0], ["Au", "8i", 0, 0, 0.1683], ["Au", "16m", 0, 0.248, 0.0841], ["Sb", "8i", 0, 0, 0.3368]], "relaxed_in": "r²SCAN", "starting_structure": "a calculated one from the Alexandria database"}, "values": {"sites": {"Au1": {"isomer_shift_mm_per_s": null, "quadrupole_splitting_mm_per_s": 3.05, "Vzz_1e21_V_per_m2": 28.4, "asymmetry": 0.3, "Vzz_axis": "along a"}, "Au2": {"isomer_shift_mm_per_s": null, "quadrupole_splitting_mm_per_s": 3.78, "Vzz_1e21_V_per_m2": 34.9, "asymmetry": 0.35, "Vzz_axis": "along a"}}}, "ground_state": {"method": "r²SCAN", "program": "dft", "energy_above_hull_meV_per_atom": 40, "magnetic_order": "none"}, "notes_on_the_results": {"notes": ["The parameters are for atoms at rest. Velocities are for the γ ray of 77.3 keV. The splitting has the sign of eQVzz, for the ground level's tabulated quadrupole moment Q of +547 mb (Stone, IAEA, INDC(NDS)-0833, 2021). A site's number counts its element's sites in the structure's order.", "At Au1 the isomer shift comes out as +4.00 mm/s.", "At Au2 the isomer shift comes out as +4.21 mm/s.", "By Löwdin's projections in the DFT code, Au1's d orbitals hold 9.72 electrons, and dxy + dx²−y² − (dxz + dyz)/2 − dz² is −0.06, with z along the axis of Vzz; Au2's d orbitals hold 9.73 electrons, and dxy + dx²−y² − (dxz + dyz)/2 − dz² is −0.05, with z along the axis of Vzz. These counts move charge from anions to cations, so they compare only between sites with like neighbours, and to about 0.03 electron. A positive imbalance makes Vzz more positive, but uneven p orbitals, which aren't counted, often outweigh it.", "The isomer shift is against a source in Pt, from the density at the nucleus by a straight line that is fitted to the measured shifts of 12 sites. It misses those by nearly a fifth of their range, so the shift isn't given as a value."]}, "run_times": {"this_property": ["r²SCAN single point with electric field gradients (12 atoms, 720 k-points): 2.7 min on 4 vCPUs (Intel Xeon).", "r²SCAN single point with electric field gradients on a coarser k-mesh as a check (12 atoms, 297 k-points): 53 s on 4 vCPUs (Intel Xeon).", "r²SCAN single point (12 atoms, 297 k-points): 51 s on 4 vCPUs (AMD EPYC).", "Together these used 18 vCPU-minutes."]}}